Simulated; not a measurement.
{"formula": "K3ReH6", "space_group": "Fm-3m", "property": "refractive index and optical absorption", "method": {"name": "r²SCAN by independent particles, moved to HSE06's gap, without excitons, local fields, phonons or spin–orbit coupling", "program": "dft", "known_error": "In our test on PbTe, whose gap spin–orbit coupling nearly closes, this method falsely made it a solar cell of 28% efficiency."}, "notes": ["Spin–orbit coupling, which is left out, may change the gap and this spectrum.", "The onsets share the error of HSE06's gap. In our one test on a magnet of a 4d or 5d metal HSE06's gap was about 2 eV wider than the measured one, and in 44 magnetic insulators of 3d metals it missed by 0.7 eV on average.", "The remaining notes are on the crystal's structure and ground state.", "With spin–orbit coupling a gap in r²SCAN is usually too narrow, so it needn't be nearer the real one than the gap without.", "The magnetic orders were compared without spin–orbit coupling, which is strong on Re, and can change which is lowest.", "r²SCAN can choose the wrong magnetic order, or give one to a crystal that really has none."], "caution": "Some of these results are doubtful; see the notes after them.", "values": {"refractive_index_at_long_wavelengths": 1.77, "electronic_permittivity": 3.14, "refractive_index_at_589_nm": 1.82, "abbe_number": null, "onset_of_direct_absorption_at_1_per_μm_eV": 3.4, "onset_above_band_gap_eV": 1.88, "onset_of_direct_absorption_at_10_per_μm_eV": 4.45, "direct_absorption_at_589_nm_per_μm": 0, "efficiency_of_an_ideal_solar_cell_0.5_μm_thick_by_direct_absorption_percent": 3.1}, "structure": {"cell": {"a": 8.545}, "sites": [["K", "4a", 0, 0, 0], ["K", "8c", 0.25, 0.25, 0.25], ["Re", "4b", 0.5, 0.5, 0.5], ["H", "24e", 0.2926, 0, 0]], "relaxed_in": "r²SCAN", "starting_structure": "a calculated one from the Materials Project"}, "ground_state": {"method": "r²SCAN", "program": "dft", "energy_above_hull_meV_per_atom": 160, "magnetic_order": "antiferromagnetic"}, "notes_on_the_results": {"notes": ["Spin–orbit coupling takes much of r²SCAN's gap, so this spectrum, which lacks it, may be far from the real one.", "Every transition is moved up by 0.99 eV, which makes the least direct gap 1.52 eV, as in HSE06. That is also its band gap.", "The transition across r²SCAN's least direct gap is forbidden or nearly so: its Kane energy 2|p|²/m is under 0.01 eV. No transition at that point up to 3.0 eV higher has a mean Kane energy of 1 eV.", "Direct absorption that is under 1 per μm, but can still matter in a thick piece, begins at the least direct gap of 1.52 eV.", "Some polarisation reaches 1 per μm at 2.35 eV, but from 2.48 to 3.40 eV none does, and only at 3.40 eV do they all. In between, the strongest absorption falls back to 0.00 per μm, at 2.87 eV.", "Up to 9 eV, the mean ε₂, smoothed, has peaks of 0.42 at 3.5 eV, 1.7 at 4.6 eV, 1.0 at 5.2 eV and 6.7 at 8.0 eV.", "The mean index rises by 0.0225 from 656 to 486 nm, for an Abbe number of 36.5, which doesn't count, since the crystal absorbs at or near those wavelengths.", "Sunlight (AM1.5G) offers 28.4 mA/cm² above the band gap of 1.52 eV, of which a film 500 nm thick on a mirror, with no reflection at its front, absorbs 2.9. With only the radiative loss of a perfect absorber with that gap, a film's efficiency would be 3.1%. That is as uncertain as the absorption near the edge.", "The shift exceeds the gap that it corrects, so the strength of the absorption near the edge is uncertain. Where that absorption is strong, the index is uncertain too, even at long wavelengths. In a magnet one shift for all transitions is crude, and those within an ion's own shell, which colour many such crystals, are missing. Its magnetic order, with its orbitals, has less symmetry than the given structure, and so adds to any difference between polarisations. Domains, or warmth, would average that part out. If p, d or f levels of Re form a band edge, spin–orbit coupling mixes them, which can brighten a weak or forbidden transition, though not one that parity forbids, and can shrink the spread between polarisations.", "The order of its spins splits polarisations that the given structure makes alike, so the spread of the onsets is unsure, and the birefringence may owe something to that order.", "A weaker band lies below the main absorption, and the onset at 1 per μm may be either's.", "HSE06 can hold up moments and open a false gap in a compound of a 4d or 5d metal that is really a metal, as many ruthenates and molybdates are.", "The remaining notes are on the crystal's structure and ground state.", "In its magnetic order, a distortion strains the crystal by up to 0.5% and shifts atoms by up to 0.02 Å, which is averaged out in the structure that is given.", "Without a U, the gap in r²SCAN of a compound with moments on an open d shell can be several times too narrow."]}, "run_times": {"this_property": ["HSE06 single point (20 atoms, 32 k-points, spin-polarised): 19 s on 16 vCPUs (AMD EPYC).", "r²SCAN single point with independent-particle optics (20 atoms, 108 k-points, 75 empty bands, spin-polarised): 8.7 min on 4 vCPUs (AMD EPYC).", "r²SCAN single point with independent-particle optics (20 atoms, 108 k-points, 1 k-point for the optics, 37 empty bands, spin-polarised): 15 s on 16 vCPUs (AMD EPYC).", "Together these used 44 vCPU-minutes."]}}